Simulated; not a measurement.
{"formula": "KY(SeO3)2", "space_group": "Pnma", "property": "surface energy and band edges", "of": {"face": "(1 0 1)", "termination": "O, with 2 K at 0.19 Å beneath it as cut"}, "method": {"name": "r²SCAN on a slab, with HSE06 for the band edges that are marked so", "program": "dft", "known_error": "In our tests on ten faces, ionisation energies were on average 0.4 eV off in HSE06 and 0.8 in r²SCAN, and up to 1.1 and 1.7 too low (MgO), and seven faces' affinities 0.3 and 0.4 eV off on average, and up to 0.9 and 1.2; the surface energy is untested."}, "notes": ["The band edges are the crystal's own, and leave out the face's states in the gap.", "The cut breaks 8.7 K–O (2.81 to 2.84 Å) and 2.2 Y–O (2.27 Å) bonds per nm², for the two new faces together.", "The slab is bare and stoichiometric. A learned potential (PET-OMat) chose its cut and starting positions, from which r²SCAN relaxed it, with its middle held. A reconstruction may have been missed.", "The remaining notes are on the crystal's structure and ground state.", "The gap in r²SCAN is typically 20 to 30% too narrow, by our tests."], "caution": "Some of these results are doubtful; see the notes after them.", "values": {"surface_energy_J_per_m2": 0.34, "ionisation_energy_eV": 5.77, "electron_affinity_eV": 1.03, "ionisation_energy_hse06_eV": 6.39, "electron_affinity_hse06_eV": 0.68, "gap_at_face_eV": 4.21, "filled_surface_states_above_valence_top_eV": 0.28, "empty_surface_states_below_conduction_bottom_eV": 0.24, "tensile_surface_stress_averaged_over_directions_N_per_m": 0.1, "outer_atoms_move_out_from_slab_middle_A": {"O": -0.19}}, "structure": {"cell": {"a": 13.432, "b": 5.737, "c": 8.705}, "sites": [["K", "4c", 0.1245, 0.25, 0.0053], ["Y", "4c", 0.4027, 0.25, 0.1925], ["Se", "4c", 0.2057, 0.25, 0.4885], ["Se", "4c", 0.4313, 0.25, 0.7802], ["O", "4c", 0.3255, 0.25, 0.4247], ["O", "4c", 0.475, 0.25, 0.9623], ["O", "8d", 0.0057, 0.5206, 0.2029], ["O", "8d", 0.2085, 0.0186, 0.6101]], "relaxed_in": "r²SCAN", "starting_structure": "a measured one from the Crystallography Open Database", "slab": {"atoms": 120, "thickness_A": 21.9, "surface_cell": {"a": 5.74, "b": 16.01, "gamma": 90.0}}}, "ground_state": {"method": "r²SCAN", "program": "dft", "energy_above_hull_meV_per_atom": 0, "magnetic_order": "none"}, "notes_on_the_results": {"notes": ["The lowest of the face's empty states lies only 1.27 eV under the vacuum level, and so may reach well outside the face."]}, "run_times": {"this_property": ["The learned potential PET-OMat, first guess at the structure, which DFT may not use (40 atoms): 11 s on 4 vCPUs (Intel Xeon).", "The learned potential PET-OMat, screening and relaxations of candidate slabs, 4 runs: from 2.7 min (at most 128 atoms, 1 face) to 15 min (at most 128 atoms, 12 faces) on 16 vCPUs, summing to 35 min.", "r²SCAN relaxation in a fixed cell, 5 runs (cell with vacuum): from 41 s (40 atoms, 6 k-points, 7 steps) to 2.8 min (120 atoms, 6 k-points, 5 steps) on 16 vCPUs (Intel Xeon), summing to 8.3 min.", "r²SCAN relaxation in a fixed cell (80 atoms, 3 k-points, cell with vacuum, 7 steps): 90 s on 4 vCPUs (Intel Xeon 6975P-C).", "r²SCAN single point, 8 runs (cell with vacuum): from 18 s (80 atoms, 3 k-points) to 3.0 min (120 atoms, 8 k-points) on 16 vCPUs (Intel Xeon), summing to 9.6 min.", "r²SCAN single point, 4 runs: from 24 s (40 atoms, 32 k-points) to 93 s (80 atoms, 8 k-points, cell with vacuum) on 4 vCPUs, summing to 3.5 min.", "r²SCAN single point with band energies, 3 runs (cell with vacuum): from 5.5 min (80 atoms, 12 k-points, bands at 29 k-points) to 8.9 min (120 atoms, 8 k-points, bands at 18 k-points) on 16 vCPUs (Intel Xeon), summing to 20 min.", "r²SCAN single point with band energies (40 atoms, 18 k-points, bands at 1 k-point): 32 s on 4 vCPUs (Intel Xeon).", "HSE06 single point with band energies (40 atoms, 18 k-points, bands at 2 k-points): 35 s on 32 vCPUs (Intel Xeon).", "HSE06 single point, 3 runs (cell with vacuum): from 63 s (40 atoms, 6 k-points) to 3.9 min (80 atoms, 3 k-points) on 16 vCPUs, summing to 6.6 min.", "Together these used 22 vCPU-hours.", "These runs were for 3 cuts of its faces together."]}}